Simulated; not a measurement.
{"formula": "AgBO2", "space_group": "Cc", "property": "self-trapping of a carrier as a small polaron", "of": {"carrier": "hole"}, "method": {"name": "r²SCAN supercell at one k-point, searched from several distortions in PBEsol, with the carrier's self-interaction avoided by taking its energy from an orbital of the distorted, neutral cell and its forces from a run with a twentieth of it", "program": "VASP 6.6.1, with our DFT code for the permittivities", "known_error": "In 34 cases in oxides and halides, of which only three were free holes, it agreed with measurement on whether a carrier traps itself."}, "notes": ["A starting distortion around a single atom was calculated for Ag and O, and for no other element.", "The remaining notes are on the crystal's structure and ground state.", "r²SCAN puts Cu's and Ag's filled d levels too high, so such a compound's gap is typically 0.8 to 1.5 eV too narrow, and can close."], "caution": "The crystal's structure or ground state is in some doubt; see the notes after the results.", "structure": {"cell": {"a": 4.263, "b": 12.31, "c": 4.413, "beta": 99.51}, "sites": [["Ag", "4a", 0, 0.2405, 0], ["B", "4a", 0.1445, 0.0493, 0.6115], ["O", "4a", 0.0832, 0.0366, 0.2938], ["O", "4a", 0.2612, 0.1445, 0.7315]], "relaxed_in": "r²SCAN", "starting_structure": "a calculated one from the Open Quantum Materials Database"}, "values": {"trapping_energy_eV": 0.0}, "ground_state": {"method": "r²SCAN", "program": "our DFT code", "energy_above_hull_meV_per_atom": 63, "magnetic_order": "none"}, "notes_on_the_results": {"notes": ["The supercell has 72 atoms, and its images lie 10.4 Å apart. In that cell, at one mean-value k-point, away from Γ, VASP relaxed six starting distortions with PBEsol, in which none bound the hole, and then the likeliest of them with r²SCAN. In r²SCAN, at that k-point, the undistorted cell's highest filled orbital is 70% on Ag and 28% on O, counting only what lies within spheres about the atoms.", "No self-trapped hole was found. From the likeliest starting structure it spread too far to count as localised in both functionals, even when the forces that it exerts on the atoms were artificially increased. So the trapping energy is given as 0. A large polaron, wider than the cell, isn't ruled out.", "The remaining notes are on the crystal's structure and ground state.", "Another structure of this formula, one from the Materials Project in space group Pbcn, lies 63 meV per atom below the crystal."]}, "run_times": {"this_property": ["Our DFT code, r²SCAN single point (8 atoms, 80 k-points): 17 s on 4 vCPUs (AMD EPYC 7R43).", "Our DFT code, r²SCAN DFPT Γ-point phonons, permittivity and Born charges with their ground state (8 atoms, 135 k-points, further k-points of its own for the field's response): 34 s on 16 vCPUs (AMD EPYC)."]}}